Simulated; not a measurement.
{"stack_from_the_bottom_up": "Ru(0001) | 4 atomic planes of Ta(110) | Rh(111)", "subject": "The electrical resistance and the adhesion of a thin crystalline layer between two conductors, as at the floor of a via in a chip's wiring.", "series": ["Ru(0001) | 4 atomic planes of Ta(110) | another conductor (what changes is that conductor, and with it the match of the lattices)", "Rh(111) | 4 atomic planes of Ta(110) | another conductor (what changes is that conductor, and with it the match of the lattices)", "Liners between Ru(0001) and Rh(111) (what changes is the liner, which is one sheet, a film of about 1 nm, or a few such films)"], "method": {"structure": "Plane-wave PAW r²SCAN in our DFT code, at 0 K, with a smooth cutoff centred on 450 eV and no spin–orbit coupling. The slab has 146 atoms and 69 Å², with vacuum beyond it and a dipole correction. Its crystals share one plane lattice, at which each bulk was relaxed along the normal. Each lead's outer planes keep that bulk's spacing, and the upper ones move as one block. The rest was relaxed with 12 k-points in the plane and 0.2 eV of Gaussian smearing, without spin.", "search": "The learned potentials PET-MAD-XS and PET-MAD proposed forms, in 360 relaxations and short anneals. Those varied each crystal's translation and twin, and the number of each lead's atoms at its face (by whole formula units), which come from or go to its bulk. 2 of 2 independent searches ended within 0.01 J/m² of PET-MAD's lowest. r²SCAN relaxed 4 forms, and the lowest that kept both leads' crystals whole is given. The faces, their terminations and orientation, and the repeat were chosen, and not searched. The interfaces were kept sharp, so mixing and reaction weren't tried.", "resistance": "Landauer transmission at zero bias between two semi-infinite perfect crystals, from plane-wave PAW DFT in our DFT code, in r²SCAN, PBEsol and LAK (the meta-GGA of Lebeda, Aschebrock and Kümmel), all on one structure. The junction's potential comes from a slab of 256 atoms, with about 15 Å or more of each crystal, k-points that span 38 Å or more, a Gaussian smearing of 0.1 eV and no search for lower electronic states. Each crystal's potential comes from a bulk run of its own. The plane waves fade out smoothly around 450 eV in r²SCAN, 360 eV in PBEsol and 570 eV in LAK. The conductance per area, G, is averaged over the electrons' energies at 300 K, with the atoms at rest, and is summed over 82 inequivalent k-points in r²SCAN, on a fixed mesh of 20×8. With G₁ and G₂ the perfect crystals' ballistic conductances, the specific resistance is 1/G − (1/G₁ + 1/G₂)/2, a formula that takes the arriving electrons' directions to be randomised. 1 fΩ m² is 10⁻¹⁵ Ω m².", "adhesion": "The work of adhesion parts two materials. A bare lead is left with a perfect, pure face, for which any atoms come from or go to its bulk, and a film stays on its other side. Each half keeps the stack's plane lattice, and was shaken and relaxed by r²SCAN, with no search for reconstructions. The energies are single points with 24 k-points and 0.15 eV of smearing, extrapolated to none, each with a search for lower electronic states, which tries other magnetic orders in r²SCAN only. PBEsol and RPBE use r²SCAN's structures, scaled evenly to their own mean volume of the two leads."}, "checks_and_errors": {"resistance": "This method missed its lab check. On sharp joins of 27 pairs of elemental metals, the main method differed from the resistances measured in cold, mostly sputtered multilayers by a factor of 1.8 on average, with 16 too high, and several off by over threefold. A magnet counted by a quarter of the sum of its two spins' resistances. Without the 4 pairs that mix most in those samples the mean factor was 1.6. Where two pairs' measurements differ by over 75%, it ordered them rightly 83% of the time. Through a layer of h-BN it was many orders of magnitude under the one measurement, whose transferred sheet may not have been in clean contact. We found no usable measurement for a conducting liner, a residue or a compound's join. As a second code, SIESTA with TBtrans repeated 88 of our smaller junctions in PBEsol, on the same structures and by the same formula. Of those, 53 had a liner or residue, and 81 were drawn at random. It gave no result on 2 more. It hadn't finished 2 more. Our DFT code's whole resistance differed from SIESTA's by a median 1.9%, and by at most 17%.", "adhesion": "Works of adhesion missed our lab check, on 12 similar pairs, nearly all with Cu. Clean cells at 0 K differed from the measurements, most of which were made hot, by 99% of their size on average (10 too high).", "our_tests_of_these_stacks": "In 12 stacks, longer leads with refined k-points moved the resistance by under 4%, but by 9% through graphene. In eight, denser k-points moved the work by under 1%. Relaxing 4 Å more of each lead moved the work by up to 3%, and the resistance by up to 4% in six joins and by 5, 9 and 21% through three crystalline films. In 11 such stacks drawn at random, a search of twice the effort from another seed found a form over 0.01 J/m² lower once, by 0.08 J/m². The match matters more: Mo(001) | TiN(001) | Mo(001) had about three times the resistance and twice the adhesion with Mo[100] along TiN[110], atom for atom, as with their cube axes aligned, at 8:9 cells.", "limits": "The film has no vacancies or grain boundaries, and its atoms are at rest, so it lacks a real film's own resistivity, and its resistance needn't rise with its thickness. A real liner is often amorphous, off its formula or oxidised. A small repeat has no widely spaced misfit dislocations, and fixes the crystals' orientation and strain."}, "layers_in_r²SCAN": {"lower Ru": {"crystal": "hcp", "surface_cells": 11, "principal_strains_in_the_plane_percent": [-0.3, -0.3], "strain_along_the_normal_percent": 0.2}, "Ta": {"crystal": "bcc", "surface_cells": 9, "principal_strains_in_the_plane_percent": [-0.1, -0.3], "height_from_its_lowest_atom_to_its_highest_A": 7.04, "mean_and_largest_distance_of_an_atom_from_its_crystal's_site_A": [0.04, 0.15], "least_angle_between_its_closest_rows_and_those_of_the_crystal_below_deg": 5}, "upper Rh": {"crystal": "fcc", "surface_cells": 11, "principal_strains_in_the_plane_percent": [0.3, 0.3], "strain_along_the_normal_percent": -0.2, "least_angle_between_its_closest_rows_and_those_of_the_crystal_below_deg": 5}, "atoms_added_to_the_lower_and_the_upper_lead's_perfect_face": [0, 0]}, "resistance": {"by_method": {"r²SCAN": {"specific_resistance_fOhm_m2": 1.68, "conductance_per_fOhm_m2": 0.4544, "perfect_crystal's_ballistic_conductance_per_fOhm_m2": {"lower Ru": 1.69, "upper Rh": 2.2}, "percent_of_channels_reflected": {"lower Ru": 73.2, "upper Rh": 79.3}, "percent_that_must_reflect_for_want_of_a_channel_at_the_same_wavevector_of_this_cell": {"lower Ru": 0.0, "upper Rh": 23.0}, "change_in_the_resistance_on_every_other_k_point_percent": 2.1}, "PBEsol": {"specific_resistance_fOhm_m2": 1.6, "conductance_per_fOhm_m2": 0.47, "perfect_crystal's_ballistic_conductance_per_fOhm_m2": {"lower Ru": 1.69, "upper Rh": 2.19}, "percent_of_channels_reflected": {"lower Ru": 72.1, "upper Rh": 78.5}, "percent_that_must_reflect_for_want_of_a_channel_at_the_same_wavevector_of_this_cell": {"lower Ru": 0.0, "upper Rh": 23.0}, "change_in_the_resistance_on_every_other_k_point_percent": 3.0}, "LAK": {"specific_resistance_fOhm_m2": 1.72, "conductance_per_fOhm_m2": 0.4461, "perfect_crystal's_ballistic_conductance_per_fOhm_m2": {"lower Ru": 1.7, "upper Rh": 2.22}, "percent_of_channels_reflected": {"lower Ru": 73.8, "upper Rh": 79.9}, "percent_that_must_reflect_for_want_of_a_channel_at_the_same_wavevector_of_this_cell": {"lower Ru": 0.0, "upper Rh": 24.0}, "change_in_the_resistance_on_every_other_k_point_percent": 1.8}}, "range_across_methods_as_percent_of_their_mean": 7.2, "what_it_adds_to_a_via_of_10_by_10_nm_in_r²SCAN_ohm": 16.8}, "adhesion": {"lower Ru | Ta": {"work_of_adhesion_J_m2": {"r²SCAN": 5.36, "PBEsol": 5.5, "RPBE": 4.6}, "work_functions_of_the_parted_faces_in_r²SCAN_eV": {"lower half": 4.97, "upper half": 4.86}}, "Ta | upper Rh": {"work_of_adhesion_J_m2": {"r²SCAN": 5.61, "PBEsol": 5.74, "RPBE": 4.79}, "work_functions_of_the_parted_faces_in_r²SCAN_eV": {"lower half": 4.86, "upper half": 5.13}}}, "with_copper_for_comparison": {"Cu(111) | 4 atomic planes of Ta(110) | Cu(111)": {"specific_resistance_fOhm_m2": {"r²SCAN": 1.41, "PBEsol": 1.27, "LAK": 1.63}, "work_of_adhesion_J_m2": {"r²SCAN": 3.49, "PBEsol": 3.61, "RPBE": 2.76}}}, "bonds_and_charges_in_r²SCAN": {"lower Ru | Ta": {"spacing_of_the_two_first_layers_A": 2.28, "their_ranges_of_heights_A": [0.09, 0.03], "pairs_of_the_two_materials": {"Ru-Ta": {"shortest_A": 2.58, "within_3.48_A": {"per_nm2": 44.8, "mean_A": 2.87}}}, "atoms_at_the_interface": {"lower Ru": {"Ru": {"atoms": 11, "mean_bader_charge_e": -0.34, "mean_hirshfeld_moment_muB": 0.0}}, "Ta": {"Ta": {"atoms": 9, "mean_bader_charge_e": 0.4, "mean_hirshfeld_moment_muB": 0.0}}}}, "Ta | upper Rh": {"spacing_of_the_two_first_layers_A": 2.21, "their_ranges_of_heights_A": [0.06, 0.15], "pairs_of_the_two_materials": {"Ta-Rh": {"shortest_A": 2.58, "within_3.44_A": {"per_nm2": 44.8, "mean_A": 2.8}}}, "atoms_at_the_interface": {"Ta": {"Ta": {"atoms": 9, "mean_bader_charge_e": 0.47, "mean_hirshfeld_moment_muB": 0.0}}, "upper Rh": {"Rh": {"atoms": 11, "mean_bader_charge_e": -0.39, "mean_hirshfeld_moment_muB": -0.02}}}}, "the leads' deeper relaxed planes": {"lower Ru": {"Ru": {"atoms": 22, "mean_bader_charge_e": 0.01, "mean_hirshfeld_moment_muB": 0.0}}, "upper Rh": {"Rh": {"atoms": 22, "mean_bader_charge_e": 0.0, "mean_hirshfeld_moment_muB": -0.07}}}, "net_bader_charge_e_per_nm2": {"lower Ru": -5.3, "Ta": 11.6, "upper Rh": -6.4}}, "notes": ["r²SCAN found moments of up to 0.3 μB in the stack, 0.3 μB in the upper half of cut 1 and 0.5 μB in the upper half of cut 2, counting the slab's far faces. The other methods' single points lost them, so those moments may be an artefact of r²SCAN."], "structure": {"about": "The relaxed slab. Its first 22 atoms and its next 22 are perfect crystal, which the lower and the upper lead continue.", "cell_A": [[4.6693, 0.0, 0.0], [-2.3347, 14.8271, 0.0], [0.0, 0.0, 42.0]], "atoms_A": [["Ru", 0.0, 0.0, 8.635], ["Ru", 0.0, 2.696, 8.635], ["Ru", 0.0, 5.392, 8.635], ["Ru", 0.0, 8.088, 8.635], ["Ru", 0.0, 10.783, 8.635], ["Ru", 0.0, 13.479, 8.635], ["Ru", 2.335, 1.348, 8.635], ["Ru", 2.335, 4.044, 8.635], ["Ru", 2.335, 6.74, 8.635], ["Ru", 2.335, 9.435, 8.635], ["Ru", 2.335, 12.131, 8.635], ["Ru", -1.556, 13.479, 6.5], ["Ru", 0.778, 1.348, 6.5], ["Ru", 0.778, 4.044, 6.5], ["Ru", 0.778, 6.74, 6.5], ["Ru", 0.778, 9.435, 6.5], ["Ru", 0.778, 12.131, 6.5], ["Ru", 3.113, 0.0, 6.5], ["Ru", 3.113, 2.696, 6.5], ["Ru", 3.113, 5.392, 6.5], ["Ru", 3.113, 8.088, 6.5], ["Ru", -1.556, 10.783, 6.5], ["Rh", 3.139, 6.797, 33.142], ["Rh", 0.805, 5.449, 33.142], ["Rh", 3.139, 4.101, 33.142], ["Rh", 0.805, 2.753, 33.142], ["Rh", 3.139, 1.405, 33.142], ["Rh", 0.805, 0.057, 33.142], ["Rh", 0.805, 13.537, 33.142], ["Rh", -1.53, 12.189, 33.142], ["Rh", 0.805, 10.841, 33.142], ["Rh", 3.139, 9.493, 33.142], ["Rh", 0.805, 8.145, 33.142], ["Rh", 1.583, 6.797, 35.333], ["Rh", -0.752, 5.449, 35.333], ["Rh", 1.583, 4.101, 35.333], ["Rh", 3.917, 2.753, 35.333], ["Rh", 1.583, 1.405, 35.333], ["Rh", 3.917, 0.057, 35.333], ["Rh", -0.752, 13.537, 35.333], ["Rh", 1.583, 12.189, 35.333], ["Rh", -0.752, 10.841, 35.333], ["Rh", 1.583, 9.493, 35.333], ["Rh", -0.752, 8.145, 35.333], ["Ru", -1.496, 13.491, 15.048], ["Ru", 0.829, 1.33, 15.032], ["Ru", 0.765, 4.015, 15.018], ["Ru", 0.726, 6.735, 15.085], ["Ru", 0.749, 9.459, 15.044], ["Ru", 0.811, 12.155, 15.008], ["Ru", 3.179, -0.004, 15.062], ["Ru", 3.132, 2.668, 15.0], ["Ru", 3.074, 5.372, 15.061], ["Ru", 3.065, 8.098, 15.079], ["Ru", -1.556, 10.812, 15.005], ["Ru", 0.039, -0.002, 12.887], ["Ru", 0.021, 2.69, 12.883], ["Ru", -0.013, 5.395, 12.913], ["Ru", -0.018, 8.085, 12.918], ["Ru", 0.011, 10.784, 12.89], ["Ru", 0.037, 13.486, 12.884], ["Ru", 2.368, 1.339, 12.882], ["Ru", 2.338, 4.045, 12.898], ["Ru", 2.314, 6.74, 12.919], ["Ru", 2.328, 9.431, 12.907], ["Ru", 2.362, 12.139, 12.88], ["Ru", -1.538, 13.481, 10.769], ["Ru", 0.795, 1.346, 10.77], ["Ru", 0.779, 4.049, 10.774], ["Ru", 0.768, 6.741, 10.774], ["Ru", 0.774, 9.431, 10.775], ["Ru", 0.79, 12.132, 10.772], ["Ru", 3.133, 0.0, 10.768], ["Ru", 3.122, 2.697, 10.773], ["Ru", 3.107, 5.397, 10.775], ["Ru", 3.104, 8.085, 10.774], ["Ru", -1.553, 10.78, 10.774], ["Ta", -0.345, 8.293, 17.328], ["Ta", 1.993, 9.936, 17.314], ["Ta", -0.351, 11.581, 17.312], ["Ta", 1.972, 13.232, 17.328], ["Ta", 1.97, 0.059, 17.336], ["Ta", 4.312, 1.714, 17.32], ["Ta", 1.99, 3.362, 17.31], ["Ta", -0.342, 5.005, 17.32], ["Ta", 1.988, 6.649, 17.331], ["Ta", -0.375, 6.644, 19.681], ["Ta", 1.96, 8.299, 19.68], ["Ta", -0.367, 9.947, 19.676], ["Ta", 1.979, 11.586, 19.676], ["Ta", -0.347, 13.23, 19.679], ["Ta", 4.324, 0.058, 19.679], ["Ta", 1.987, 1.711, 19.676], ["Ta", -0.358, 3.354, 19.674], ["Ta", 1.967, 4.994, 19.677], ["Ta", -0.363, 4.988, 21.99], ["Ta", 1.981, 6.639, 21.985], ["Ta", -0.352, 8.303, 21.984], ["Ta", 1.975, 9.953, 21.989], ["Ta", -0.368, 11.591, 21.989], ["Ta", 1.957, 13.232, 21.977], ["Ta", 1.951, 0.057, 21.967], ["Ta", 4.289, 1.708, 21.977], ["Ta", 1.963, 3.348, 21.989], ["Ta", -0.402, 3.328, 24.353], ["Ta", 2.031, 4.99, 24.339], ["Ta", -0.241, 6.647, 24.296], ["Ta", 2.092, 8.294, 24.297], ["Ta", -0.306, 9.95, 24.341], ["Ta", 1.931, 11.611, 24.353], ["Ta", -0.48, 13.26, 24.322], ["Ta", 4.163, 0.056, 24.305], ["Ta", 1.856, 1.679, 24.321], ["Rh", 3.04, 6.796, 26.467], ["Rh", 0.734, 5.472, 26.553], ["Rh", 3.139, 4.131, 26.621], ["Rh", 0.885, 2.781, 26.573], ["Rh", 3.268, 1.428, 26.495], ["Rh", 0.948, 0.055, 26.466], ["Rh", 0.934, 13.508, 26.495], ["Rh", -1.448, 12.154, 26.571], ["Rh", 0.806, 10.804, 26.62], ["Rh", 3.069, 9.464, 26.556], ["Rh", 0.706, 8.14, 26.469], ["Rh", 1.536, 6.794, 28.779], ["Rh", -0.783, 5.443, 28.805], ["Rh", 1.578, 4.09, 28.816], ["Rh", 3.939, 2.737, 28.805], ["Rh", 1.614, 1.393, 28.783], ["Rh", 3.95, 0.055, 28.768], ["Rh", -0.721, 13.544, 28.782], ["Rh", 1.604, 12.2, 28.804], ["Rh", -0.757, 10.847, 28.816], ["Rh", 1.552, 9.493, 28.806], ["Rh", -0.799, 8.142, 28.78], ["Rh", 0.009, 6.799, 30.982], ["Rh", 2.347, 5.456, 30.99], ["Rh", 0.021, 4.106, 30.994], ["Rh", 2.365, 2.753, 30.99], ["Rh", 0.037, 1.403, 30.981], ["Rh", 2.374, 0.056, 30.976], ["Rh", 2.372, 13.537, 30.981], ["Rh", 0.031, 12.188, 30.989], ["Rh", 2.356, 10.835, 30.994], ["Rh", 0.013, 9.484, 30.99], ["Rh", 2.344, 8.14, 30.982]]}, "run_times": ["r²SCAN relaxation of a bulk crystal, in our DFT code, 3 runs (1 to 2 atoms): 4 to 7 s each on 8 vCPUs (AMD EPYC).", "r²SCAN relaxation of the bulk crystals on their common plane lattice, in our DFT code (1 atoms): 18 s on 16 vCPUs (AMD EPYC).", "search for the stack's forms with the learned potentials PET-MAD-XS and PET-MAD, 2 runs (146 atoms): 471 to 524 s each on 16 vCPUs (Intel Xeon).", "r²SCAN relaxation of the stack, in our DFT code, 4 runs (144 to 146 atoms): 808 to 2,478 s each on 32 vCPUs (AMD EPYC, Intel Xeon).", "r²SCAN single point of a strained bulk crystal, in our DFT code, 2 runs (1 to 2 atoms): 21 to 37 s each on 16 vCPUs (AMD EPYC, Intel Xeon).", "r²SCAN single point, in our DFT code, 3 runs (91 to 146 atoms): 78 to 335 s each on one H100.", "r²SCAN relaxation of one of the parted halves, in our DFT code, 4 runs (55 to 91 atoms): 78 to 319 s each on 16 vCPUs (AMD EPYC, Intel Xeon).", "r²SCAN single point, in our DFT code, 2 runs (55 atoms): 716 to 2,597 s each on 16 vCPUs (AMD EPYC).", "PBEsol relaxation of a bulk crystal, in our DFT code, 2 runs (1 to 2 atoms): 9 to 10 s each on 8 vCPUs (AMD EPYC).", "PBEsol single point, in our DFT code, 2 runs (55 atoms): 459 to 565 s each on 16 vCPUs (AMD EPYC, Intel Xeon).", "RPBE relaxation of a bulk crystal, in our DFT code, 2 runs (1 to 2 atoms): 6 to 7 s each on 8 vCPUs (AMD EPYC).", "RPBE single point, in our DFT code, 2 runs (55 atoms): 380 to 1,304 s each on 16 vCPUs (AMD EPYC, Intel Xeon).", "r²SCAN single point, in our DFT code, in which at least one calculation stopped for want of memory, 2 runs: 1,200 to 1,211 s each on 16 vCPUs (AMD EPYC).", "PBEsol single point, in our DFT code, 3 runs (91 to 146 atoms): 31 to 52 s each on one H100.", "RPBE single point, in our DFT code, 3 runs (91 to 146 atoms): 37 to 61 s each on one H100.", "PBEsol single point, in our DFT code, in which at least one calculation stopped for want of memory: 312 s on 16 vCPUs (AMD EPYC).", "RPBE single point, in our DFT code, in which at least one calculation stopped for want of memory: 412 s on 16 vCPUs (Intel Xeon).", "r²SCAN transmission in our DFT code (256 atoms): 277 s on one H100.", "PBEsol transmission in our DFT code (256 atoms): 203 s on one H100.", "LAK transmission in our DFT code (256 atoms): 268 s on one H100."]}